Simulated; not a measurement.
{"formula": "Sc2AlMoO6", "space_group": "R3", "property": "piezoelectric response", "method": {"name": "r²SCAN+U (U = 2.7 eV on Mo), from the Berry phases and stresses of strained cells, the Born charges and the vibrations at Γ, at 0 K, with those charges from Berry phases, and with the electronic permittivity in HSE06, in its magnetic order and averaged over that order's domains", "program": "our DFT code", "known_error": "In our tests of r²SCAN on three crystals like wurtzite, d₃₃ was 2 to 20% from the measured one, and a soft crystal's coefficients, or those whose electrons' and atoms' parts largely cancel, can be much further off; none of those tests was on a magnet."}, "notes": ["Perturbation theory here doesn't take r²SCAN with spin, so the electronic permittivity, on which k² and g rest in part, is HSE06's. In our tests HSE06's electronic permittivity was 5% below the measured one in MnO, and 7 to 25% below PBEsol+U's in four oxides.", "The coefficients are the independent ones of one structural domain, in Voigt's notation, with x along a and y in the plane of a and b. e is for a held strain, and d for a free crystal. Both change sign in the inverted crystal.", "The remaining notes are on the crystal's structure and ground state.", "In r²SCAN+U, our DFT code puts Mo₂O₃, of which our lists have no measured sample, 0.2 eV per Mo below a mixture of Mo and MoO₂, with the metal at its fitted energy. VASP, whose U acts on other orbitals, puts it 0.1 eV above. So the energy of a reaction in which trivalent Mo changes its valence is unsure by a few tenths of an eV per Mo, which can bear on the energy above the hull.", "The gap in r²SCAN+U may be too narrow, but a U on Mo or W can also open a gap in a crystal that is really a metal.", "r²SCAN+U can choose the wrong magnetic order, or give one to a crystal that really has none."], "values": {"largest_longitudinal_e_C_per_m2": 0.93, "largest_longitudinal_d_pC_per_N": 4.6, "largest_shear_d_pC_per_N": 5.6, "size_of_hydrostatic_d_pC_per_N": 2.4, "largest_longitudinal_g_mV_m_per_N": 34.5, "largest_thickness_coupling_k2_percent": 2.4, "largest_shear_thickness_coupling_k2_percent": 1.8, "largest_clamped_film_e31f_C_per_m2": 0.63, "largest_harvesting_figure_GPa": 3.2, "e_C_per_m2": {"e11": 0.01, "e14": -0.04, "e15": -0.23, "e22": -0.2, "e31": 0.07, "e33": 0.93}, "d_pC_per_N": {"d11": -0.2, "d14": -0.9, "d15": -2.3, "d22": -1.2, "d31": -1.1, "d33": 4.6}, "elastic_constants_GPa": {"C11": 347, "C12": 172, "C13": 141, "C33": 269, "C44": 103, "C14": -2.6, "C15": -21.8}}, "structure": {"cell": {"a": 5.21, "c": 13.876}, "sites": [["Sc", "3a", 0, 0, 0], ["Sc", "3a", 0, 0, 0.5], ["Al", "3a", 0, 0, 0.2084], ["Mo", "3a", 0, 0, 0.7087], ["O", "9b", 0.0342, 0.3341, 0.2748], ["O", "9b", 0.0517, 0.6756, 0.782]], "relaxed_in": "r²SCAN+U (U = 2.7 eV on Mo)", "starting_structure": "a calculated one from the Alexandria database"}, "ground_state": {"method": "r²SCAN+U", "program": "our DFT code", "energy_above_hull_meV_per_atom": 58, "magnetic_order": "antiferromagnetic"}, "notes_on_the_results": {"notes": ["The longitudinal e is largest in size along c, at +0.93 C/m². Of that, −0.16 comes from the electrons with the atoms held, and +1.09 from the atoms' shifts, to which the vibration at 264 cm⁻¹ (73% Sc and 12% O, by kinetic energy) gives +1.01.", "A plate's most nearly longitudinal thickness vibration has a coupling k² of up to 2.4%, with the plate's normal along c. Along it, the static permittivity with the cell held is 14.8, and the stiffness against stretching is 269 GPa. A shear thickness vibration's k² is up to 1.8%, with the normal along (x, y, z) = (0.25, 0.45, 0.86). Its motion is along (x, y, z) = (0.32, 0.70, −0.64), with an e of 0.46 C/m² in size and a stiffness at zero field of 91.2 GPa. The static permittivity along that normal is 14.5.", "In a film that its substrate holds in the plane, the transverse coefficient e₃₁,f, which is the charge on its faces for a stretch in the plane, is up to 0.63 C/m² in size, with the film's normal along (x, y, z) = (−0.33, 0.74, 0.58). With that normal, e₃₁,f is +0.63 C/m² for a stretch along (x, y, z) = (0.46, −0.41, 0.79), against +0.04 for one across that. Of the +0.63, −0.10 comes from the electrons with the atoms held, and +0.73 from the atoms' shifts, to which the vibration at 264 cm⁻¹ (73% Sc and 12% O, by kinetic energy) gives +0.39. The harvesting figure e₃₁,f²/ε is up to 3.2 GPa, with the normal along (x, y, z) = (−0.33, 0.75, 0.58), where the film's relative permittivity is 14.3.", "In size, the largest longitudinal d is 4.6 pC/N, along c. The largest voltage coefficient g of a plate with electrodes on its faces, which is d over the free crystal's permittivity, both along its normal, is 34.5 mV m/N, along c. The largest shear coefficient of any cut is 5.6 pC/N in size, with the field along (x, y, z) = (0.00, 0.57, 0.82), and the shear in a plane that contains the field. The hydrostatic coefficient, which is the polarisation that an equal pressure on all sides gives, is 2.4 pC/N in size. For a field along the polar axis, in whichever sense gives the larger result, the least of the three principal strain coefficients is −1.1 pC/N.", "For comparison, the crystal was relaxed again and calculated wholly in PBEsol, with a U of 4.38 eV on Mo. Its volume there is 0.8% smaller. Its gap on the k-mesh is then 3.00 eV. That gives a largest longitudinal e of 0.90 C/m² and d of 4.8 pC/N. That relaxation, and any run in PBEsol with phonons or Berry phases, count in this record's times, but not in its values."]}, "run_times": {"this_property": ["Our DFT code, r²SCAN+U finite-difference Γ-point phonons with their ground state (20 atoms, 48 k-points, spin-polarised): 11 min on 16 vCPUs (Intel Xeon).", "Our DFT code, r²SCAN+U single point with Berry-phase polarisation, 74 runs (20 atoms, spin-polarised): from 11 s to 53 s (both of those: 60 k-points) on 16 vCPUs, summing to 30 min.", "Our DFT code, HSE06 single point (20 atoms, 12 k-points, spin-polarised): 26 s on 16 vCPUs (Intel Xeon).", "Our DFT code, HSE06 DFPT permittivity and Born charges with their ground state (20 atoms, 12 k-points, further k-points of its own for the field's response, spin-polarised): 3.3 min on 16 vCPUs (Intel Xeon).", "Our DFT code, PBEsol+U single point (20 atoms, 48 k-points, spin-polarised): 31 s on 4 vCPUs (Intel Xeon).", "Our DFT code, PBEsol+U single point (20 atoms, 192 k-points, spin-polarised): 36 s on 16 vCPUs (Intel Xeon).", "Our DFT code, PBEsol+U relaxation (20 atoms, 48 k-points, spin-polarised, 6 steps): 17 s on 16 vCPUs (AMD EPYC).", "Our DFT code, PBEsol+U single point with band energies, 2 runs (20 atoms, 192 k-points, spin-polarised): 41 s (bands at 61 k-points) and 55 s (bands at 154 k-points) on 16 vCPUs (Intel Xeon).", "Our DFT code, PBEsol+U DFPT Γ-point phonons, permittivity and Born charges with their ground state (20 atoms, 48 k-points, further k-points of its own for the field's response, spin-polarised): 2.0 min on 16 vCPUs (Intel Xeon).", "Our DFT code, PBEsol+U single point with Berry-phase polarisation, 13 runs (20 atoms, 100 k-points, spin-polarised): 14 to 27 s each on 16 vCPUs (Intel Xeon), summing to 4.0 min.", "Together these used 14 vCPU-hours."]}}